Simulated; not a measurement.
{"formula": "C7H6Cl2N4", "space_group": "P2_1/c", "property": "doping limits", "method": {"name": "r²SCAN+rVV10 supercells of the charged native defects, at one k-point, corrected for their size, and set against HSE06's band edges", "program": "VASP 6.6.1, with our DFT code for the band edges and the permittivity, and pydefect 0.10.1 for the correction", "known_error": "Where two crystals' limits differed by 0.75 eV or more, the one with the lower value had reached the higher measured carrier density in 26 of 26 p-type pairs, mostly against three oxides, and 36 of 47 n-type ones, and in wide gaps the limits can be too hopeful by 0.7 eV or more."}, "notes": ["A limit is the Fermi level at which the first of these native defects costs nothing, and says nothing of whether a dopant dissolves or is shallow. The growth may be as rich in Cl as the element is at 0 K, and isn't limited by the hot gas.", "The remaining notes are on the crystal's structure and ground state.", "In a crystal of molecules, the gap in r²SCAN+rVV10 was typically 35 to 45% narrower than by G₀W₀ in our tests."], "caution": "Some of these results are doubtful; see the notes after them.", "structure": {"cell": {"a": 4.127, "b": 10.005, "c": 21.21, "beta": 98.42}, "sites": [["C", "4e", 0.0611, 0.0022, 0.418], ["C", "4e", 0.0725, 0.0125, 0.9248], ["C", "4e", 0.1717, 0.0027, 0.1258], ["C", "4e", 0.1542, 0.1389, 0.4378], ["C", "4e", 0.1704, 0.1426, 0.9438], ["C", "4e", 0.2816, 0.1366, 0.1513], ["C", "4e", 0.3112, 0.6176, 0.6553], ["H", "4e", 0.1573, 0.2154, 0.1216], ["H", "4e", 0.1809, 0.5678, 0.9532], ["H", "4e", 0.2032, 0.0113, 0.5908], ["H", "4e", 0.1988, 0.5719, 0.4496], ["H", "4e", 0.2301, 0.1488, 0.2001], ["H", "4e", 0.5456, 0.1496, 0.1531], ["N", "4e", 0.0108, 0.2481, 0.9107], ["N", "4e", 0.2315, 0.74, 0.6387], ["N", "4e", 0.3879, 0.1742, 0.4842], ["N", "4e", 0.4001, 0.19, 0.9887], ["Cl", "4e", 0.2059, 0.5389, 0.8433], ["Cl", "4e", 0.3892, 0.1036, 0.7794]], "relaxed_in": "r²SCAN+rVV10", "starting_structure": "a measured one from the Crystallography Open Database"}, "values": {"host_band_gap_eV": 3.65, "p_type_limit_above_valence_band_eV": null, "n_type_limit_below_conduction_band_eV": 0.53, "growth_for_these_limits": "the only one that competing phases leave"}, "ground_state": {"method": "r²SCAN+rVV10", "program": "our DFT code", "energy_above_hull_meV_per_atom": 360, "magnetic_order": "none"}, "notes_on_the_results": {"notes": ["The limits are from vacancies of C, H, N and Cl; interstitial C, H, N and Cl; the antisites C on H, C on N, C on Cl, H on C, H on N, H on Cl, N on C, N on H, N on Cl, Cl on C, Cl on H and Cl on N. Of the sites of C, H and N, only three each were calculated. Net charges are in brackets, with any spin. The elements' usual charges are no guide here, so each is taken with its electrons paired at growing charges of both signs, up to one that is too great for it, and beyond 4 only as far as its ions' full charges lead. Unpaired electrons are tried where one of those states has a level for them. A listed state needn't be the defect's stable one anywhere in the gap, and at a high charge may include carriers that the host traps beside it. A defect that rebuilds its bonds in a way that wasn't calculated may cost less, which would make a limit too hopeful. The supercell has 228 atoms, and its images lie 10.0 Å apart. There, at one mean-value k-point, away from Γ, VASP relaxed 436 defect structures with PBEsol, and then, with r²SCAN+rVV10, each defect's best at each charge that it held. A relaxation stops, often at its first step in the second functional, once it is predicted to gain under 4 meV more in the first or 8 meV in the second, and that gain is counted. One that runs out of steps may have up to 50 meV left. The size correction (after Kumagai and Oba) uses a static permittivity of 2.7 to 3.8 by axis.", "Aligned by the mean electrostatic potential, HSE06's valence-band top lies 0.37 eV below r²SCAN+rVV10's, and its conduction-band bottom 0.39 eV above r²SCAN+rVV10's, whose gap is 2.89 eV with the supercell's settings. The chemical potentials are bounded by the crystal's competing phases, calculated in our DFT code with r²SCAN+rVV10 at 0 K, and by H₂ and N₂ at 1000 K and 1 bar, with free energies from CODATA and the NIST-JANAF tables. Any lower form of its own formula is ignored. These energies put the crystal 354 meV per atom above its competing phases of other formulas, so it is taken as level with them, which narrows the chemical potentials' range or fixes them. No growth is in equilibrium with so unstable a crystal. Its own atoms' chemical potentials are on average 0.35 eV higher than those that are used, and one element's may be many times that, which could shift a limit either way.", "p-type limit: not settled, since the atoms didn't settle around one form of interstitial H (+) and one form of N on C (+), which might pin first. The structures that did settle put it at 1.38 eV or more, counted from the valence-band top into the gap. With the Fermi level at that value, N on C (+) costs nothing. This is with chemical potentials, counted from the elements at 0 K, of 0.00 eV for C, −0.96 eV for H, 0.00 eV for N and −0.40 eV for Cl, in equilibrium with elemental C, solid C₂Cl₆ from the Materials Project and solid NH₄Cl from the Materials Project. By these energies the crystal can't form from H₂ and N₂ at 1000 K and 1 bar (−0.71 eV for H and −1.03 eV for N).", "In that growth, with the Fermi level at the valence-band top, the formation energies, in the order in which the donors would pin it, are −1.38 eV for N on C (+), −0.26 eV for interstitial H (+), 0.17 eV for the N vacancy (+), 0.50 eV for interstitial N (+), 1.04 eV for interstitial C (2+), 0.70 eV for the Cl vacancy (+), 0.77 eV for interstitial Cl (+), 0.97 eV for the H vacancy (+), 1.97 eV for N on H (2+), 2.63 eV for Cl on N (2+), 1.37 eV for N on H (+, spin 1/2), 1.53 eV for C on N (+), 1.58 eV for H on C (+), 1.59 eV for Cl on C (+), 3.55 eV for N on Cl (2+), 2.33 eV for interstitial C (+, spin 1/2), 2.37 eV for Cl on N (+, spin 1/2), 2.91 eV for N on Cl (+, spin 1/2), 3.28 eV for C on Cl (+) and 3.85 eV for C on H (+). Where a defect costs more at a greater charge, by these energies it never takes that charge with the Fermi level in the gap. For a lower form of interstitial Cl (+), a lower form of C on H (+), a lower form of C on N (+), a lower form of H on C (+) and a lower form of N on Cl (2+) there is only a rough estimate from PBEsol, by which each would pin the Fermi level later. N on C (+) has 3 H at 1.03 Å, where C had 3 H at 1.09 Å, and lies 0.3 Å off the site.", "n-type limit: 0.53 eV, counted from the conduction-band bottom into the gap. With the Fermi level there, C on N (−) costs nothing. This is in the same growth.", "In that growth, with the Fermi level at the conduction-band bottom, the formation energies, in the order in which the acceptors would pin it, are −0.53 eV for C on N (−), −0.51 eV for H on C (−), −0.20 eV for interstitial Cl (−), −0.04 eV for interstitial H (−), 0.04 eV for the N vacancy (−), 0.47 eV for the C vacancy (2−), 0.26 eV for the H vacancy (−), 0.30 eV for Cl on N (−, spin 1/2), 0.65 eV for Cl on N (2−), 1.05 eV for H on N (2−), 0.57 eV for the C vacancy (−, spin 1/2), 0.67 eV for H on N (−, spin 1/2), 0.67 eV for N on C (−), 1.52 eV for the Cl vacancy (−), 1.53 eV for interstitial N (−), 3.11 eV for N on Cl (2−), 2.07 eV for N on Cl (−, spin 1/2), 2.80 eV for Cl on C (−), 3.08 eV for interstitial C (−, spin 1/2) and 4.96 eV for C on Cl (−, spin 1). Where a defect costs more at a greater charge, by these energies it never takes that charge with the Fermi level in the gap. For C on H (−), a lower form of C on Cl (−, spin 1), a lower form of N on C (−), N on H (2−) and a lower form of Cl on C (−) there is only a rough estimate from PBEsol, by which each would pin the Fermi level later. C on N (−) has 1 N at 1.35 Å and 2 C at 1.41 Å, where N had 1 N at 1.34 Å and 2 C at 1.37 Å.", "HSE06 often falls short in a gap this wide. DD-RSH-CAM, a hybrid whose exact exchange follows the crystal's screening in r²SCAN, puts the band edges 5.2 eV apart, by our DFT code and without spin–orbit coupling. With its edges in place of HSE06's, the same defects would give an n-type limit of 1.32 eV. In our tests on four oxides and nitrides, published n-type limits lay within about 0.2 eV of DD-RSH-CAM's, and three p-type ones between the two hybrids'.", "The C vacancy (2+), the C vacancy (+), the H vacancy (3+), the H vacancy (2+), the N vacancy (3+), the N vacancy (2+), the Cl vacancy (3+), the Cl vacancy (2+), interstitial C (4+), interstitial C (3+), interstitial H (3+), interstitial H (2+), interstitial N (3+), interstitial N (2+), interstitial Cl (3+), interstitial Cl (2+), C on H (3+), C on H (2+), C on N (3+), C on N (2+), C on Cl (3+), C on Cl (2+), H on C (3+), H on C (2+), H on N (2+), H on N (+), H on Cl (2+), H on Cl (+), N on C (3+), N on C (2+), N on H (4+), N on H (3+), N on Cl (4+), N on Cl (3+), Cl on C (3+), Cl on C (2+), Cl on H (2+), Cl on H (+), Cl on N (4+) and Cl on N (3+) are left out, since each doesn't hold that charge here, and takes electrons from the valence band or from distant atoms. The C vacancy (4−), the C vacancy (3−), the H vacancy (3−), the H vacancy (2−), the N vacancy (3−), the N vacancy (2−), the Cl vacancy (3−), the Cl vacancy (2−), interstitial C (2−), interstitial H (3−), interstitial H (2−), interstitial N (3−), interstitial N (2−), interstitial Cl (3−), interstitial Cl (2−), C on H (3−), C on H (2−), C on N (3−), C on N (2−), C on Cl (3−), C on Cl (2−), H on C (3−), H on C (2−), H on N (4−), H on N (3−), H on Cl (2−), H on Cl (−), N on C (3−), N on C (2−), N on H (4−), N on H (−), N on H (3−), N on Cl (4−), N on Cl (3−), Cl on C (3−), Cl on C (2−), Cl on H (2−), Cl on H (−), Cl on N (4−) and Cl on N (3−) are left out, since each doesn't hold that charge here, and gives electrons to the conduction band or to distant atoms. Whether a defect holds a charge was tested only in PBEsol or r²SCAN, so a state that is left out might be held with the Fermi level between r²SCAN's band edge and HSE06's. One of the runs for each of interstitial C (2+), N on H (2+), Cl on C (+), Cl on C (3+), Cl on N (2+), the C vacancy (2−), the H vacancy (−), the Cl vacancy (−), interstitial C (2−), interstitial N (−), C on N (−), C on Cl (−, spin 1), H on C (−), N on H (2−), N on Cl (2−), N on Cl (4−) and Cl on C (−) gave no usable energy, so a cheaper form may have been missed. A hole or an electron in a wide orbital that is made of a band's own states is taken to move with that band's edge from r²SCAN to HSE06. The formation energies above include that change, which is 0.73 eV for the H vacancy (+) and 0.73 eV for C on N (+).", "The remaining notes are on the crystal's structure and ground state.", "Its volume ends 6% smaller than in the measured structure from which it began. The calculation leaves out thermal and zero-point expansion."]}, "run_times": {"this_property": ["Our DFT code, r²SCAN single point, 2 runs (76 atoms): 12 s (12 k-points) and 17 s (48 k-points) on 16 vCPUs (Intel Xeon).", "Our DFT code, r²SCAN single point with band energies, 4 runs (76 atoms): from 11 s (12 k-points, bands at 8 k-points) to 31 s (12 k-points, bands at 42 k-points) on 16 vCPUs (Intel Xeon), summing to 70 s.", "Our DFT code, HSE06 single point with band energies (76 atoms, 10 k-points, bands at 2 k-points): 4.5 min on 32 vCPUs (Intel Xeon).", "Our DFT code, r²SCAN DFPT Γ-point phonons, permittivity and Born charges with their ground state (76 atoms, 20 k-points, further k-points of its own for the field's response): 4.7 min on 16 vCPUs (Intel Xeon).", "pydefect, finite-size charge corrections, 451 runs: 3 to 6 s each on 4 vCPUs, summing to 31 min.", "Our DFT code, r²SCAN DFPT permittivity and Born charges with their ground state (76 atoms, 20 k-points, further k-points of its own for the field's response): 62 s on 16 vCPUs (Intel Xeon).", "Our DFT code, RPA@r²SCAN dielectric matrix at one q-point with its ground state (76 atoms, 2 k-points, 3,614 empty bands, 100 eV screening cutoff): 11 min on 16 vCPUs (Intel Xeon).", "Our DFT code, DD-RSH-CAM single point (76 atoms, 10 k-points): 4.0 min on 32 vCPUs (Intel Xeon).", "Our DFT code, DD-RSH-CAM's screened stand-in single point with band energies (76 atoms, 10 k-points, bands at 2 k-points): 4.9 min on 32 vCPUs (Intel Xeon).", "Its runs, timed or not, include those on the perfect crystal, and any on an element, but not those behind its hull of competing phases."]}}